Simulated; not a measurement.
{"formula": "K2NpZr2S6", "space_group": "C2/m", "property": "Mössbauer parameters", "of": {"nucleus": "237Np"}, "method": {"name": "r²SCAN+rVV10", "program": "dft", "known_error": "In our tests its isomer shifts missed 6 measured ones by 6 mm/s on average, of a range of 92."}, "notes": ["The parameters are for atoms at rest. They are calculated with harder PAW data than usual. Velocities are for the γ ray of 59.54 keV. The coupling is eQVzz, for the ground level's tabulated quadrupole moment Q of +3886 mb (Stone, IAEA, INDC(NDS)-0833, 2021).", "The isomer shift is against NpAl₂, from the density at the nucleus by a straight line that is fitted to the measured shifts of 6 sites. So few sites, of which only one is in a metal, make the known error itself unsure. The one of Np(VI) was missed by 16 mm/s when it was left out of the fit. We haven't compared this nucleus's calculated couplings with measured ones.", "Spin–orbit coupling is left out, which can move the gradients at and beside Np. In our tests it moved some heavy elements' by next to nothing, and Bi's in Bi₂Se₃ by over half.", "The gradients are those of the magnetic state, whose order, uneven filling of the orbitals or slight distortion can give a site a gradient or an asymmetry that the structure's symmetry forbids.", "The remaining notes are on the crystal's structure and ground state.", "A partly filled 5f shell has several states in r²SCAN, and a calculation can end in one that is up to 0.1 eV per atom above the lowest, with another gap and another ranking of the magnetic orders. In our tests, r²SCAN's volumes for metals with moments on uranium, plutonium or americium ran from 6% too small to 15% too large.", "The ground state's moments on neptunium are the spins alone, without the orbital moments that spin–orbit coupling brings. The real moments on neptunium, and their order, may be quite different, and in many such metals they vanish.", "r²SCAN+rVV10 can give a metal moments that are too large, or that the real one lacks, and can choose the wrong order."], "caution": "The crystal's structure or ground state is in some doubt; see the notes after the results.", "values": {"sites": {"Np": {"isomer_shift_mm_per_s": 13, "quadrupole_coupling_mm_per_s": null}}}, "structure": {"cell": {"a": 6.578, "b": 11.491, "c": 7.753, "beta": 106.01}, "sites": [["K", "4g", 0, 0.1631, 0], ["Np", "2c", 0, 0, 0.5], ["Zr", "4h", 0, 0.3338, 0.5], ["S", "4i", 0.2892, 0, 0.2994], ["S", "8j", 0.2395, 0.176, 0.6986]], "relaxed_in": "r²SCAN+rVV10", "starting_structure": "a calculated one from the Alexandria database"}, "ground_state": {"method": "r²SCAN+rVV10", "program": "dft", "energy_above_hull_meV_per_atom": 30, "magnetic_order": "antiferromagnetic", "kind_of_order_is_decided_in_this_method": false}, "notes_on_the_results": {"notes": ["At Np the calculation gives a quadrupole coupling eQVzz of +26.97 mm/s, from Vzz = +13.8 at 56° to its shortest bond (to S) and η = 0.07, with Vzz in 10²¹ V/m².", "No quadrupole coupling is given as a value, since the f shell may be partly filled, and this calculation can't be relied on for which of its orbitals are filled.", "No hyperfine field is given, since at Np it usually comes mostly from the 5f electrons' orbital moment, which needs spin–orbit coupling.", "The remaining notes are on the crystal's structure and ground state.", "The magnetic order is undecided, since the lowest states are too close to rank with confidence.", "The ground state's Fermi level lies about 0.3 eV above a gap of about 0.6 eV, with 2 electrons between them for every 22 atoms. DFT can miss strong correlation in the 5f bands of neptunium, so the real states at the Fermi level may be quite different."]}, "run_times": {"this_property": ["r²SCAN+rVV10 single point with electric field gradients, 2 runs (22 atoms, spin-polarised, 800 eV cutoff): 29 min (192 k-points) and 36 min (384 k-points) on 32 vCPUs (Intel Xeon)."]}}